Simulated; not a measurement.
{"formula": "Ba2SnN2", "space_group": "Cmce", "property": "relaxed structure and formation energy", "method": {"name": "r²SCAN", "program": "dft", "known_error": "On compounds other than oxides and halides in our tests, it missed measured formation enthalpies by 0.06 eV per atom and volumes by 1.6% on average. Its competing phases and elements may have used any of our builds. Put on one zero, their energies agreed within 0.13 meV per atom in nine of ten, but about one magnetic run in fifty ended in another state."}, "notes": ["A learned potential took the relaxation's first steps, and DFT finished it. No distortion of lower symmetry was looked for, except any that an order of spins or orbitals brings, so the crystal may be unstable against one.", "The values with spin–orbit coupling rest on a further run, with no atom moved. All the others leave it out.", "The hull is built from a list of measured and predicted phases of these elements, in the same method. Most of those were relaxed by a learned potential and then loosely by DFT, which in a few left the potential's cell as it was.", "A label such as Ba1 counts that element's sites, in the structure's order.", "The formation energy is relative to bcc Ba, grey Sn and N₂ molecules.", "Our list of phases has no other structure of this formula, so none was compared.", "The relaxed crystal is itself among the listed phases, one from the Materials Project."], "caution": "Some of these results are doubtful; see the notes after them.", "values": {"formation_energy_eV_per_atom": -0.61, "energy_above_hull_meV_per_atom": 137, "cohesive_energy_eV_per_atom": 3.99, "band_gap_eV": 0.0, "states_at_fermi_level_per_eV_per_atom": 0.07, "unenhanced_sommerfeld_coefficient_mJ_per_K2_per_mol_of_atoms": 0.15, "density_g_per_cm3": 5.87, "volume_Å3_per_atom": 23.85, "magnetic_order": "none", "formation_energy_with_spin_orbit_eV_per_atom": -0.609, "band_gap_with_spin_orbit_eV": 0.0, "states_at_fermi_level_with_spin_orbit_per_eV_per_atom": 0.07, "dimensions_of_bonding": 3, "is_polar": false, "nearest_neighbours_Å": {"Sn–N": 2.07, "Ba–N": 2.7}, "neighbours": {"Ba1": "5 N at 2.76 to 3.04 Å [distorted BaN₅ square pyramid]", "Ba2": "5 N at 2.70 to 3.08 Å [BaN₅ square pyramid]", "Sn": "2 N at 2.07 and 2.10 Å (110° apart)", "N1": "1 Sn at 2.10 Å and 5 Ba at 2.70 to 3.08 Å", "N2": "1 Sn at 2.07 Å and 5 Ba at 2.76 to 3.04 Å"}, "shortest_distances_of_other_pairs_Å": {"Ba–Sn": 3.36, "Sn–Sn": 3.37, "Ba–Ba": 3.83}, "lowest_mixture_of_other_formulas": [{"formula": "BaN2", "space_group": "C2/c", "share_of_atoms": 0.6, "formation_energy_eV_per_atom": -0.68, "structure_is_from": "the Materials Project"}, {"formula": "BaSn", "space_group": "Cmcm", "share_of_atoms": 0.4, "formation_energy_eV_per_atom": -0.846, "structure_is_from": "the Materials Project"}], "energy_above_that_mixture_meV_per_atom": 137}, "structure": {"cell": {"a": 5.766, "b": 12.38, "c": 13.362}, "sites": [["Ba", "8f", 0, 0.042, 0.1433], ["Ba", "8f", 0, 0.1452, 0.5492], ["Sn", "8f", 0, 0.245, 0.3155], ["N", "8f", 0, 0.0813, 0.3558], ["N", "8f", 0, 0.1603, 0.9435]], "relaxed_in": "r²SCAN", "before_relaxation": {"source": "a calculated one from the Alexandria database", "space_group": "Cmce", "cell": {"a": 5.833, "b": 12.542, "c": 13.494}, "sites": [["Ba", "8f", 0, 0.0424, 0.1438], ["Ba", "8f", 0, 0.1464, 0.5485], ["Sn", "8f", 0, 0.245, 0.3151], ["N", "8f", 0, 0.0813, 0.3562], ["N", "8f", 0, 0.1592, 0.9427]]}}, "notes_on_the_results": {"notes": ["The states at the Fermi level are averaged over about 0.1 eV. Its bands overlap so little that this average may be what gives it most of them, so they and the Sommerfeld coefficient are only rough.", "Through its 5 N, each Ba shares edges with 7 Ba, and corners with 6 Ba (Ba–N–Ba 88 to 175°). That count leaves out Sn.", "No moments survive from a start with parallel spins.", "It has no gap, as the valence and conduction bands overlap, by at least 0.13 eV.", "With spin–orbit coupling it has no gap, as the valence and conduction bands overlap by at least 0.13 eV. Without it there is none, as they overlap by at least 0.13 eV. The two overlaps come from different k-points, so a change in them needn't all be the coupling's.", "Its bands, in r²SCAN, touch or overlap only slightly, and that functional can close a real gap."]}, "run_times": {"relaxation_and_ground_state": ["The learned potential PET-MAD, first guess at the structure, which DFT may not use (20 atoms): 17 s on 4 vCPUs (AMD EPYC).", "r²SCAN single point, 2 runs (20 atoms): 19 s (24 k-points, spin-polarised) and 36 s (80 k-points, light settings) on 4 vCPUs.", "r²SCAN single point, 2 runs (20 atoms): 10 s (80 k-points, spin-polarised, light settings) and 11 s (192 k-points) on 16 vCPUs (AMD EPYC).", "r²SCAN relaxation (20 atoms, 80 k-points, 6 steps): 16 s on 16 vCPUs (AMD EPYC).", "r²SCAN single point with band energies, 3 runs (20 atoms, 120 k-points): from 9 s (bands at 8 k-points) to 24 s (bands at 108 k-points) on 16 vCPUs (AMD EPYC), summing to 45 s.", "r²SCAN single point with density of states (20 atoms, 75 k-points, 600-point k-mesh for the density of states): 17 s on 16 vCPUs (AMD EPYC).", "r²SCAN+SOC single point with density of states (20 atoms, 75 k-points, 600-point k-mesh for the density of states): 50 s on 16 vCPUs (AMD EPYC).", "r²SCAN+SOC single point with band energies (20 atoms, 75 k-points, bands at 13 k-points): 53 s on 16 vCPUs (Intel Xeon).", "Together these used 59 vCPU-minutes."]}}